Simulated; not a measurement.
{"formula": "BiB3O6", "space_group": "Pca2_1", "property": "band gap", "method": {"name": "HSE06, without phonons or spin–orbit coupling, but for the values that name the coupling", "program": "dft", "known_error": "In our tests on 56 compounds of Tl, Pb or Bi, HSE06 without spin–orbit coupling missed the measured gap by 0.5 eV on average, and was usually too wide."}, "notes": ["HSE06's band edges were sought on its k-mesh, at points where the ground state's bands lie at or near their edges, and where its own levels pointed to a narrower gap. So a place that symmetry doesn't fix is usually taken from those bands, and is only rough.", "The change that spin–orbit coupling makes to the gap is from HSE06 made self-consistent with it.", "In our tests on 16 gaps under 4 eV, HSE06 with the coupling was 0.2 eV narrower than measured on average, and it can be 1 eV narrower in an ionic crystal.", "Coordinates of k are in the reciprocal axes of the conventional cell."], "values": {"band_gap_eV": 5.37, "gap_type": "indirect", "valence_top_at": "near k = (0, 0, 0.4)", "conduction_bottom_at": "near k = (0, 0.06, 0)", "least_direct_gap_eV": 5.46, "least_direct_gap_at": "near k = (0.08, 0.09, 0.02)", "band_gap_with_spin_orbit_eV": 4.29, "least_direct_gap_with_spin_orbit_eV": 4.34}, "measured": ["Measured on Bi(BO2)3 (C2): band gap 4.55 eV (single crystal)."], "structure": {"cell": {"a": 18.464, "b": 4.461, "c": 4.288}, "sites": [["Bi", "4a", 0.1622, 0.1548, 0], ["B", "4a", 0.0016, 0.8245, 0.0808], ["B", "4a", 0.0723, 0.6717, 0.5529], ["B", "4a", 0.2128, 0.634, 0.5298], ["O", "4a", 0.0181, 0.8722, 0.7263], ["O", "4a", 0.0602, 0.3617, 0.628], ["O", "4a", 0.0679, 0.7365, 0.2231], ["O", "4a", 0.1458, 0.7572, 0.6621], ["O", "4a", 0.2116, 0.3093, 0.5374], ["O", "4a", 0.2244, 0.7466, 0.2114]], "relaxed_in": "r²SCAN", "starting_structure": "a calculated one from the Materials Project"}, "ground_state": {"method": "r²SCAN", "program": "dft", "energy_above_hull_meV_per_atom": 0, "band_gap_eV": 4.51, "band_gap_with_spin_orbit_eV": 3.46, "magnetic_order": "none"}, "run_times": {"this_property": ["HSE06 single point with band energies, 2 runs (40 atoms, 18 k-points, bands at 5 k-points): 59 to 74 s each on 16 vCPUs (AMD EPYC).", "HSE06+SOC single point with band energies (40 atoms, 18 k-points, bands at 5 k-points): 21 min on 16 vCPUs (Intel Xeon).", "Together these used 6.2 vCPU-hours."]}}